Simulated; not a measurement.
{"formula": "Fe2Ta2O7", "space_group": "C2/m", "property": "magnetic ground state among collinear orders", "method": {"name": "r²SCAN+U (U = 2.5 eV on Fe)", "program": "dft", "known_error": "On oxides and halides with a U in our tests, it told rightly whether a magnet has a net moment or is an antiferromagnet in 158 of 184, missed measured ordered moments by 0.3 μB on average, and gave an order to 10 of 11 that really have none. Its competing phases and elements may have used any of our builds. Put on one zero, their energies agreed within 0.13 meV per atom in nine of ten, but about one magnetic run in fifty ended in another state."}, "notes": ["The moments are spins alone, and a site's is that within a sphere whose radius is about 0.4 of its atom's shortest bond.", "A label such as O2 counts that element's sites, in the structure's order.", "The values with spin–orbit coupling rest on a further run, with no atom moved and the spins started along c. All the others leave it out.", "In our tests on oxides, the gap in r²SCAN with a U missed measured ones by 0.5 eV on average, and was about as often too wide as too narrow."], "caution": "Some of these results are doubtful; see the notes after them.", "values": {"magnetic_order": "antiferromagnetic", "kind_of_order_is_decided_in_this_method": true, "net_moment_μB_per_formula_unit": 0.0, "site_moments_μB": {"Fe": [3.46, -3.46], "O2": [0.03, -0.03]}, "with_spin_orbit": {"sizes_of_spin_moments_μB": {"Fe": 3.46}}, "without_it_on_the_same_k_points": {"sizes_of_spin_moments_μB": {"Fe": 3.46}}, "list_of_orders": [{"order": "the ground state's order (spins opposed in all of the Fe–Fe pairs at 3.43 Å, none at 3.47 Å and all at 5.29 Å)", "energy_meV_per_magnetic_atom": -2.5}, {"order": "spins opposed in all of the Fe–Fe pairs at 3.43 Å, none at 3.47 Å and none at 5.29 Å", "energy_meV_per_magnetic_atom": -2.3}, {"order": "spins opposed in all of the Fe–Fe pairs at 3.43 Å, all at 3.47 Å and all at 5.29 Å", "energy_meV_per_magnetic_atom": -1.7}, {"order": "spins opposed in all of the Fe–Fe pairs at 3.43 Å, all at 3.47 Å and none at 5.29 Å", "energy_meV_per_magnetic_atom": -1.7}, {"order": "parallel spins", "energy_meV_per_magnetic_atom": 0}]}, "structure": {"cell": {"a": 6.547, "b": 8.994, "c": 5.28, "beta": 99.46}, "sites": [["Fe", "4g", 0, 0.3075, 0], ["Ta", "4i", 0.2593, 0, 0.3881], ["O", "2c", 0, 0, 0.5], ["O", "4i", 0.4333, 0, 0.7202], ["O", "8j", 0.2309, 0.1725, 0.1962]], "relaxed_in": "r²SCAN+U (U = 2.5 eV on Fe)", "starting_structure": "a calculated one from the Alexandria database"}, "ground_state": {"method": "r²SCAN+U", "program": "dft", "energy_above_hull_meV_per_atom": 84}, "notes_on_the_results": {"notes": ["By their coarse meshes of k-points, the list's energies can be several meV off.", "The lowest calculated mixture of competing phases rests on the fitted energy of Fe, with which that metal's compounds are usually off by 0.1 eV for each of its atoms, and seldom by over 0.3. Alloys and other metal-rich compounds of Fe are left out in r²SCAN+U, and one of them might lower the mixture.", "Spins are opposed in all of the Fe–Fe pairs at 3.43 Å and in none at 3.46 Å.", "This is the lowest state found from 13 collinear starts. The list's distances and energies, per Fe, are from rougher runs with fewer k-points, on the structure relaxed from parallel spins. With the two compared states relaxed and with the full k-points, this state lies 2.7 meV per Fe below parallel spins. The list leaves out further states, from −1.6 up.", "The electrons with a U may settle in several states, and this is the lowest that a search found in this cell."]}}